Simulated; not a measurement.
{"material": "amorphous Hf₀.₅Ti₀.₅O₁.₇₁N₀.₁₉ on GaN", "family": "amorphous insulators on GaN and silicon carbide", "design": {"channel": "GaN", "host": "Hf", "guest": "Ti", "share": 0.5, "nitrogen": 0.1}, "what": "one periodic stack of amorphous Hf₀.₅Ti₀.₅O₁.₇₁N₀.₁₉ and GaN(0001), with two interfaces", "formula": "Ga120Hf19Ti19H18N128O73", "method": "Quenched from the melt with the learned potential PET-MAD, and partly relaxed in r²SCAN with the channel's inner planes held. The barriers use this stack's line-up, HSE06 edges for the channel, and dielectric-dependent PBE0 edges for the vibrating glass. The channel is two mirrored halves, whose backs are capped with hydrogen and face each other across a gap.", "check_against_measurements": {"summary": "Barriers for holes were compared with 18 photoemission values from three groups, mostly of simple oxides on GaN. A change of insulator within one group's values was 0.63 eV off, against 1.03 eV for predicting no change, but among the metal oxides alone it was hardly better than predicting no change. Barriers for electrons failed the same check (1.6 eV off, no better than no change), and oxynitrides, the interface's own dipole and the other properties are unchecked.", "properties": {"barrier for holes": {"bar": "missed, with an error in a change of 0.63 eV, where 0.5 was allowed and predicting no change gives 1.03", "least_change_taken_as_resolved": "0.65 eV"}}, "failed": {"barrier for electrons": "an error in a change of 1.63 eV, against a bar of 0.50 and 1.60 for predicting no change"}}, "known_limit": "Against 12 measured cases on GaN and SiC, ten of this method's conduction edges were within about 0.8 eV, as often high as low. MgO's was about 3 eV too low, and that of an oxide of Al and Ti 1.5 eV too high. So a change in the barrier for electrons between insulators was no better than predicting none.", "caveats": ["By our own rule, a cell is partly crystallised if its cations' strongest Bragg peak is over half a perfect crystal's. Glassy ones have 0.15 to 0.4 of it, and some lie between.", "The hybrid's gaps of these glasses can miss those of real films by about 2 eV either way. Silica's is 9.9 eV against a measured 8.9 (Afanas'ev and Stesmans, 2000), and MgO's barriers on GaN are 2.3 eV for holes and 0.1 for electrons, against a measured 1.2 and 2.8 (Supardan and colleagues, 2019)."], "against_photoemission": "This very pair wasn't compared. In the check's HfO₂ on GaN, the barrier for holes is 0.31 eV above the median of 2 series of measurements (whose values span 1.3 eV). In the check's TiO₂ on GaN, the insulator's conduction edge over the channel's valence edge is 0.53 eV above one group's measured value, and the barrier for holes is 0.34 eV above one group's measured value. Nitrogen moves the valence edge, and this design may miss by another amount.", "quench_ps": 13.8, "partly_crystallised": false, "strongest_bragg_peak_of_the_cations": 0.327, "barriers_ev": {"electrons": 0.877, "holes": 0.276}, "r2scan_gap_at_one_k_point_ev": 2.21, "largest_force_left_ev_angstrom": 0.072, "structure_from_learned_potential": {"lattice_angstrom": [[9.567, 5.524, 0.0], [-9.567, 5.524, 0.0], [0.0, 0.0, 46.244]], "sites_fractional": [["Ga", 0.995, 0.4982, 0.6066], ["Ga", 0.1561, 0.8315, 0.6047], ["Ga", 0.9947, 0.001, 0.6065], ["Ga", 0.1622, 0.3317, 0.6078], ["Ga", 0.3309, 0.6677, 0.5995], ["Ga", 0.3269, 0.1673, 0.6087], ["Ga", 0.5006, 0.5031, 0.609], ["Ga", 0.6623, 0.8347, 0.6076], ["Ga", 0.4886, 0.9972, 0.6079], ["Ga", 0.6591, 0.3304, 0.6086], ["Ga", 0.8279, 0.6642, 0.6043], ["Ga", 0.8292, 0.1713, 0.6079], ["N", 0.163, 0.6667, 0.5922], ["N", 0.3258, 0.0009, 0.5935], ["N", 0.1651, 0.1675, 0.5927], ["N", 0.3328, 0.5005, 0.594], ["N", 0.496, 0.8363, 0.5922], ["N", 0.494, 0.3333, 0.5945], ["N", 0.6614, 0.6672, 0.5925], ["N", 0.8272, 0.0031, 0.5935], ["N", 0.6562, 0.1629, 0.5938], ["N", 0.826, 0.494, 0.5928], ["N", 0.9918, 0.8332, 0.5915], ["N", 0.9988, 0.3351, 0.5929], ["Ga", 0.1647, 0.6664, 0.5495], ["Ga", 0.3332, 0.0012, 0.5509], ["Ga", 0.167, 0.1665, 0.5509], ["Ga", 0.3336, 0.4979, 0.5504], ["Ga", 0.5017, 0.8357, 0.5498], ["Ga", 0.4993, 0.3331, 0.5516], ["Ga", 0.6655, 0.6666, 0.5506], ["Ga", 0.8327, 0.0008, 0.5512], ["Ga", 0.6655, 0.1664, 0.5514], ["Ga", 0.8317, 0.4983, 0.5506], ["Ga", 0.9986, 0.8339, 0.5499], ["Ga", 0.9999, 0.3331, 0.5509], ["N", 0.0, 0.5, 0.5367], ["N", 0.1667, 0.8333, 0.5367], ["N", 0.0, 0.0, 0.5367], ["N", 0.1667, 0.3333, 0.5367], ["N", 0.3333, 0.6667, 0.5367], ["N", 0.3333, 0.1667, 0.5367], ["N", 0.5, 0.5, 0.5367], ["N", 0.6667, 0.8333, 0.5367], ["N", 0.5, 0.0, 0.5367], ["N", 0.6667, 0.3333, 0.5367], ["N", 0.8333, 0.6667, 0.5367], ["N", 0.8333, 0.1667, 0.5367], ["Ga", 0.0, 0.5, 0.4944], ["Ga", 0.1667, 0.8333, 0.4944], ["Ga", 0.0, 0.0, 0.4944], ["Ga", 0.1667, 0.3333, 0.4944], ["Ga", 0.3333, 0.6667, 0.4944], ["Ga", 0.3333, 0.1667, 0.4944], ["Ga", 0.5, 0.5, 0.4944], ["Ga", 0.6667, 0.8333, 0.4944], ["Ga", 0.5, 0.0, 0.4944], ["Ga", 0.6667, 0.3333, 0.4944], ["Ga", 0.8333, 0.6667, 0.4944], ["Ga", 0.8333, 0.1667, 0.4944], ["N", 0.1667, 0.6667, 0.4806], ["N", 0.3333, 1.0, 0.4806], ["N", 0.1667, 0.1667, 0.4806], ["N", 0.3333, 0.5, 0.4806], ["N", 0.5, 0.8333, 0.4806], ["N", 0.5, 0.3333, 0.4806], ["N", 0.6667, 0.6667, 0.4806], ["N", 0.8333, 1.0, 0.4806], ["N", 0.6667, 0.1667, 0.4806], ["N", 0.8333, 0.5, 0.4806], ["N", 0.0, 0.8333, 0.4806], ["N", 1.0, 0.3333, 0.4806], ["Ga", 0.1667, 0.6667, 0.4382], ["Ga", 0.3333, 1.0, 0.4382], ["Ga", 0.1667, 0.1667, 0.4382], ["Ga", 0.3333, 0.5, 0.4382], ["Ga", 0.5, 0.8333, 0.4382], ["Ga", 0.5, 0.3333, 0.4382], ["Ga", 0.6667, 0.6667, 0.4382], ["Ga", 0.8333, 1.0, 0.4382], ["Ga", 0.6667, 0.1667, 0.4382], ["Ga", 0.8333, 0.5, 0.4382], ["Ga", 0.0, 0.8333, 0.4382], ["Ga", 1.0, 0.3333, 0.4382], ["N", 0.0, 0.5, 0.4244], ["N", 0.1667, 0.8333, 0.4244], ["N", 0.0, 0.0, 0.4244], ["N", 0.1667, 0.3333, 0.4244], ["N", 0.3333, 0.6667, 0.4244], ["N", 0.3333, 0.1667, 0.4244], ["N", 0.5, 0.5, 0.4244], ["N", 0.6667, 0.8333, 0.4244], ["N", 0.5, 0.0, 0.4244], ["N", 0.6667, 0.3333, 0.4244], ["N", 0.8333, 0.6667, 0.4244], ["N", 0.8333, 0.1667, 0.4244], ["Ga", 0.0, 0.5, 0.3821], ["Ga", 0.1667, 0.8333, 0.3821], ["Ga", 0.0, 0.0, 0.3821], ["Ga", 0.1667, 0.3333, 0.3821], ["Ga", 0.3333, 0.6667, 0.3821], ["Ga", 0.3333, 0.1667, 0.3821], ["Ga", 0.5, 0.5, 0.3821], ["Ga", 0.6667, 0.8333, 0.3821], ["Ga", 0.5, 0.0, 0.3821], ["Ga", 0.6667, 0.3333, 0.3821], ["Ga", 0.8333, 0.6667, 0.3821], ["Ga", 0.8333, 0.1667, 0.3821], ["N", 0.1667, 0.6667, 0.3682], ["N", 0.3333, 1.0, 0.3682], ["N", 0.1667, 0.1667, 0.3682], ["N", 0.3333, 0.5, 0.3682], ["N", 0.5, 0.8333, 0.3682], ["N", 0.5, 0.3333, 0.3682], ["N", 0.6667, 0.6667, 0.3682], ["N", 0.8333, 1.0, 0.3682], ["N", 0.6667, 0.1667, 0.3682], ["N", 0.8333, 0.5, 0.3682], ["N", 0.0, 0.8333, 0.3682], ["N", 1.0, 0.3333, 0.3682], ["H", 0.3333, 1.0, 0.3462], ["H", 0.1667, 0.1667, 0.3462], ["H", 0.3333, 0.5, 0.3462], ["H", 0.5, 0.8333, 0.3462], ["H", 0.6667, 0.6667, 0.3462], ["H", 0.6667, 0.1667, 0.3462], ["H", 0.8333, 0.5, 0.3462], ["H", 0.0, 0.8333, 0.3462], ["H", 1.0, 0.3333, 0.3462], ["Ga", 0.9991, 0.5037, 0.9988], ["Ga", 0.1701, 0.8415, 0.0005], ["Ga", 0.999, 0.0048, 0.0014], ["Ga", 0.1703, 0.3409, 0.0001], ["Ga", 0.3383, 0.6714, 0.0003], ["Ga", 0.3361, 0.1708, 0.0], ["Ga", 0.5, 0.5023, 0.0009], ["Ga", 0.6696, 0.8421, 0.0003], ["Ga", 0.4984, 0.0032, 0.9993], ["Ga", 0.667, 0.3395, 0.9981], ["Ga", 0.8358, 0.6703, 0.9999], ["Ga", 0.8388, 0.173, 0.0004], ["N", 0.1681, 0.6707, 0.012], ["N", 0.3358, 0.0055, 0.0145], ["N", 0.17, 0.1728, 0.0131], ["N", 0.3358, 0.5051, 0.0148], ["N", 0.5015, 0.8394, 0.0141], ["N", 0.5022, 0.3366, 0.0141], ["N", 0.6685, 0.672, 0.0125], ["N", 0.8331, 0.0059, 0.0155], ["N", 0.6677, 0.1717, 0.0115], ["N", 0.8332, 0.5023, 0.0135], ["N", 0.0011, 0.8362, 0.0145], ["N", 0.0033, 0.3405, 0.0141], ["Ga", 0.1667, 0.6669, 0.0555], ["Ga", 0.3339, 0.0008, 0.0564], ["Ga", 0.1675, 0.1677, 0.0559], ["Ga", 0.3336, 0.5005, 0.0565], ["Ga", 0.5004, 0.8343, 0.0561], ["Ga", 0.5006, 0.3335, 0.0561], ["Ga", 0.6672, 0.6676, 0.0557], ["Ga", 0.8331, 0.0007, 0.0568], ["Ga", 0.6668, 0.1674, 0.0552], ["Ga", 0.8332, 0.4999, 0.0558], ["Ga", 0.0001, 0.8334, 0.0563], ["Ga", 0.0006, 0.3344, 0.0561], ["N", 0.0, 0.5, 0.07], ["N", 0.1667, 0.8333, 0.07], ["N", 0.0, 0.0, 0.07], ["N", 0.1667, 0.3333, 0.07], ["N", 0.3333, 0.6667, 0.07], ["N", 0.3333, 0.1667, 0.07], ["N", 0.5, 0.5, 0.07], ["N", 0.6667, 0.8333, 0.07], ["N", 0.5, 0.0, 0.07], ["N", 0.6667, 0.3333, 0.07], ["N", 0.8333, 0.6667, 0.07], ["N", 0.8333, 0.1667, 0.07], ["Ga", 0.0, 0.5, 0.1123], ["Ga", 0.1667, 0.8333, 0.1123], ["Ga", 0.0, 0.0, 0.1123], ["Ga", 0.1667, 0.3333, 0.1123], ["Ga", 0.3333, 0.6667, 0.1123], ["Ga", 0.3333, 0.1667, 0.1123], ["Ga", 0.5, 0.5, 0.1123], ["Ga", 0.6667, 0.8333, 0.1123], ["Ga", 0.5, 0.0, 0.1123], ["Ga", 0.6667, 0.3333, 0.1123], ["Ga", 0.8333, 0.6667, 0.1123], ["Ga", 0.8333, 0.1667, 0.1123], ["N", 0.1667, 0.6667, 0.1262], ["N", 0.3333, 1.0, 0.1262], ["N", 0.1667, 0.1667, 0.1262], ["N", 0.3333, 0.5, 0.1262], ["N", 0.5, 0.8333, 0.1262], ["N", 0.5, 0.3333, 0.1262], ["N", 0.6667, 0.6667, 0.1262], ["N", 0.8333, 1.0, 0.1262], ["N", 0.6667, 0.1667, 0.1262], ["N", 0.8333, 0.5, 0.1262], ["N", 0.0, 0.8333, 0.1262], ["N", 1.0, 0.3333, 0.1262], ["Ga", 0.1667, 0.6667, 0.1685], ["Ga", 0.3333, 1.0, 0.1685], ["Ga", 0.1667, 0.1667, 0.1685], ["Ga", 0.3333, 0.5, 0.1685], ["Ga", 0.5, 0.8333, 0.1685], ["Ga", 0.5, 0.3333, 0.1685], ["Ga", 0.6667, 0.6667, 0.1685], ["Ga", 0.8333, 1.0, 0.1685], ["Ga", 0.6667, 0.1667, 0.1685], ["Ga", 0.8333, 0.5, 0.1685], ["Ga", 0.0, 0.8333, 0.1685], ["Ga", 1.0, 0.3333, 0.1685], ["N", 0.0, 0.5, 0.1823], ["N", 0.1667, 0.8333, 0.1823], ["N", 0.0, 0.0, 0.1823], ["N", 0.1667, 0.3333, 0.1823], ["N", 0.3333, 0.6667, 0.1823], ["N", 0.3333, 0.1667, 0.1823], ["N", 0.5, 0.5, 0.1823], ["N", 0.6667, 0.8333, 0.1823], ["N", 0.5, 0.0, 0.1823], ["N", 0.6667, 0.3333, 0.1823], ["N", 0.8333, 0.6667, 0.1823], ["N", 0.8333, 0.1667, 0.1823], ["Ga", 0.0, 0.5, 0.2246], ["Ga", 0.1667, 0.8333, 0.2246], ["Ga", 0.0, 0.0, 0.2246], ["Ga", 0.1667, 0.3333, 0.2246], ["Ga", 0.3333, 0.6667, 0.2246], ["Ga", 0.3333, 0.1667, 0.2246], ["Ga", 0.5, 0.5, 0.2246], ["Ga", 0.6667, 0.8333, 0.2246], ["Ga", 0.5, 0.0, 0.2246], ["Ga", 0.6667, 0.3333, 0.2246], ["Ga", 0.8333, 0.6667, 0.2246], ["Ga", 0.8333, 0.1667, 0.2246], ["N", 0.1667, 0.6667, 0.2385], ["N", 0.3333, 1.0, 0.2385], ["N", 0.1667, 0.1667, 0.2385], ["N", 0.3333, 0.5, 0.2385], ["N", 0.5, 0.8333, 0.2385], ["N", 0.5, 0.3333, 0.2385], ["N", 0.6667, 0.6667, 0.2385], ["N", 0.8333, 1.0, 0.2385], ["N", 0.6667, 0.1667, 0.2385], ["N", 0.8333, 0.5, 0.2385], ["N", 0.0, 0.8333, 0.2385], ["N", 1.0, 0.3333, 0.2385], ["H", 0.3333, 1.0, 0.2605], ["H", 0.1667, 0.1667, 0.2605], ["H", 0.3333, 0.5, 0.2605], ["H", 0.5, 0.8333, 0.2605], ["H", 0.6667, 0.6667, 0.2605], ["H", 0.6667, 0.1667, 0.2605], ["H", 0.8333, 0.5, 0.2605], ["H", 0.0, 0.8333, 0.2605], ["H", 1.0, 0.3333, 0.2605], ["O", 0.1693, 0.6824, 0.8634], ["Hf", 0.4856, 0.3468, 0.6781], ["O", 0.9488, 0.1551, 0.6964], ["Hf", 0.5334, 0.5411, 0.8846], ["O", 0.6319, 0.4334, 0.7603], ["O", 0.63, 0.7401, 0.7647], ["O", 0.1332, 0.3203, 0.8235], ["O", 0.4864, 0.8195, 0.8554], ["O", 0.8863, 0.7698, 0.6906], ["O", 0.6262, 0.1599, 0.8691], ["O", 0.3835, 0.5658, 0.7324], ["O", 0.9739, 0.1788, 0.9102], ["O", 0.977, 0.6915, 0.9089], ["O", 0.3035, 0.3082, 0.6995], ["Ti", 0.979, 0.0474, 0.8826], ["O", 0.3526, 0.5119, 0.8591], ["O", 0.1348, 0.8691, 0.805], ["Ti", 0.5535, 0.8984, 0.6708], ["N", 0.6299, 0.8132, 0.6474], ["Hf", 0.4643, 0.1831, 0.8631], ["O", 0.8754, 0.1878, 0.9606], ["O", 0.0134, 0.0431, 0.8077], ["O", 0.1707, 0.9735, 0.9125], ["O", 0.8587, 0.668, 0.9597], ["O", 0.4711, 0.4724, 0.9614], ["Ti", 0.7728, 0.1656, 0.8885], ["Hf", 0.5397, 0.0762, 0.7312], ["O", 0.0054, 0.024, 0.6451], ["N", 0.0042, 0.8799, 0.8572], ["Ti", 0.2739, 0.3833, 0.7353], ["O", 0.1348, 0.0123, 0.6955], ["O", 0.8988, 0.2516, 0.7828], ["Hf", 0.5186, 0.7643, 0.7347], ["O", 0.6719, 0.8823, 0.9608], ["O", 0.6125, 0.3069, 0.8191], ["O", 0.4766, 0.1352, 0.765], ["Ti", 0.97, 0.651, 0.6681], ["O", 0.8562, 0.3517, 0.9096], ["O", 0.8532, 0.7394, 0.8013], ["Hf", 0.513, 0.8584, 0.9324], ["O", 0.6831, 0.7179, 0.8566], ["O", 0.6801, 0.8366, 0.7026], ["O", 0.6223, 0.5252, 0.7014], ["O", 0.1034, 0.3698, 0.7421], ["O", 0.329, 0.1601, 0.6515], ["O", 0.3639, 0.982, 0.7082], ["Ti", 0.9734, 0.4032, 0.7596], ["Hf", 0.0122, 0.7096, 0.7778], ["Hf", 0.9987, 0.8521, 0.9391], ["O", 0.5816, 0.2639, 0.705], ["O", 0.0021, 0.5422, 0.6449], ["Hf", 0.2636, 0.9642, 0.6714], ["O", 0.1177, 0.631, 0.7535], ["O", 0.8792, 0.6679, 0.7431], ["O", 0.681, 0.01, 0.7439], ["O", 0.378, 0.6789, 0.9608], ["O", 0.1808, 0.3819, 0.9607], ["O", 0.367, 0.1759, 0.9596], ["Hf", 0.6936, 0.692, 0.6713], ["O", 0.3375, 0.3236, 0.7643], ["Ti", 0.7417, 0.4903, 0.7296], ["N", 0.9131, 0.954, 0.7407], ["Ti", 0.3342, 0.0104, 0.9341], ["Ti", 0.8418, 0.0211, 0.9402], ["O", 0.3863, 0.3975, 0.9133], ["Ti", 0.8116, 0.0161, 0.7179], ["O", 0.174, 0.3285, 0.6465], ["O", 0.8854, 0.9094, 0.9103], ["N", 0.6841, 0.0169, 0.9124], ["O", 0.5253, 0.5053, 0.6495], ["O", 0.1963, 0.5058, 0.9119], ["O", 0.9233, 0.507, 0.7928], ["Ti", 0.6703, 0.8896, 0.8473], ["Hf", 0.3262, 0.6624, 0.8769], ["N", 0.8419, 0.0603, 0.8618], ["Ti", 0.8452, 0.725, 0.8418], ["Hf", 0.1443, 0.8299, 0.8802], ["Ti", 0.8047, 0.4079, 0.8245], ["O", 0.4249, 0.7784, 0.6945], ["O", 0.834, 0.559, 0.8475], ["Hf", 0.475, 0.2849, 0.7848], ["O", 0.6533, 0.4874, 0.91], ["N", 0.4755, 0.6723, 0.9091], ["Hf", 0.0218, 0.358, 0.9339], ["O", 0.3165, 0.2012, 0.8192], ["O", 0.4693, 0.3675, 0.8603], ["O", 0.1294, 0.758, 0.6955], ["O", 0.2886, 0.0025, 0.856], ["O", 0.8274, 0.3692, 0.7365], ["N", 0.733, 0.9563, 0.8113], ["O", 0.8703, 0.3067, 0.8403], ["Ti", 0.4909, 0.3385, 0.9369], ["O", 0.408, 0.8564, 0.748], ["O", 0.4455, 0.1783, 0.9086], ["Ti", 0.3487, 0.5253, 0.9367], ["Hf", 0.8063, 0.8763, 0.781], ["Ti", 0.2306, 0.7905, 0.7303], ["Hf", 0.1077, 0.1705, 0.673], ["Ti", 0.1429, 0.0076, 0.8261], ["O", 0.6298, 0.3167, 0.6493], ["Ti", 0.9996, 0.8717, 0.7203], ["O", 0.9732, 0.4861, 0.9583], ["O", 0.849, 0.495, 0.6903], ["O", 0.822, 0.6572, 0.6442], ["Ti", 0.2674, 0.32, 0.8438], ["O", 0.6611, 0.0784, 0.6922], ["O", 0.1568, 0.1698, 0.866], ["Hf", 0.7546, 0.2862, 0.6767], ["O", 0.1777, 0.8825, 0.9611], ["O", 0.4443, 0.9581, 0.6479], ["N", 0.9658, 0.989, 0.9621], ["O", 0.3418, 0.8656, 0.9095], ["Hf", 0.8324, 0.5095, 0.9299], ["O", 0.128, 0.8243, 0.644], ["O", 0.4645, 0.9834, 0.9589], ["Hf", 0.9245, 0.1703, 0.8191], ["O", 0.8259, 0.2274, 0.6448], ["O", 0.6609, 0.3699, 0.9577], ["O", 0.1381, 0.8709, 0.7475]]}, "structure_after_r2scan": {"lattice_angstrom": [[9.567, 5.524, 0.0], [-9.567, 5.524, 0.0], [0.0, 0.0, 46.244]], "sites_fractional": [["Ga", 0.9975, 0.4958, 0.6063], ["Ga", 0.1584, 0.8292, 0.6049], ["Ga", 0.9979, 0.9989, 0.6069], ["Ga", 0.1646, 0.329, 0.6084], ["Ga", 0.3327, 0.6656, 0.6], ["Ga", 0.3294, 0.1643, 0.6091], ["Ga", 0.5032, 0.5003, 0.6096], ["Ga", 0.6656, 0.8317, 0.608], ["Ga", 0.4919, 0.9942, 0.6077], ["Ga", 0.6619, 0.3278, 0.6089], ["Ga", 0.8309, 0.6617, 0.6046], ["Ga", 0.8322, 0.1688, 0.6077], ["N", 0.1651, 0.6649, 0.592], ["N", 0.3287, 0.9985, 0.5936], ["N", 0.1678, 0.1654, 0.5929], ["N", 0.3351, 0.4984, 0.5943], ["N", 0.4989, 0.8335, 0.5923], ["N", 0.4964, 0.3308, 0.5947], ["N", 0.6639, 0.6642, 0.5928], ["N", 0.8306, 0.0008, 0.5936], ["N", 0.6591, 0.1611, 0.5938], ["N", 0.8282, 0.4917, 0.5927], ["N", 0.9944, 0.8311, 0.5916], ["N", 0.0019, 0.333, 0.5929], ["Ga", 0.1651, 0.6664, 0.5496], ["Ga", 0.3334, 0.0011, 0.5511], ["Ga", 0.1673, 0.1663, 0.5511], ["Ga", 0.3338, 0.4975, 0.5508], ["Ga", 0.502, 0.8355, 0.55], ["Ga", 0.4995, 0.3328, 0.5518], ["Ga", 0.6658, 0.6663, 0.5509], ["Ga", 0.8333, 0.0006, 0.5513], ["Ga", 0.6659, 0.1664, 0.5514], ["Ga", 0.8319, 0.4981, 0.5507], ["Ga", 0.9988, 0.8337, 0.5501], ["Ga", 0.0004, 0.3329, 0.551], ["N", 0.0, 0.5, 0.5367], ["N", 0.1667, 0.8333, 0.5367], ["N", 0.0, 0.0, 0.5367], ["N", 0.1667, 0.3333, 0.5367], ["N", 0.3333, 0.6667, 0.5367], ["N", 0.3333, 0.1667, 0.5367], ["N", 0.5, 0.5, 0.5367], ["N", 0.6667, 0.8333, 0.5367], ["N", 0.5, 0.0, 0.5367], ["N", 0.6667, 0.3333, 0.5367], ["N", 0.8333, 0.6667, 0.5367], ["N", 0.8333, 0.1667, 0.5367], ["Ga", 0.0, 0.5, 0.4944], ["Ga", 0.1667, 0.8333, 0.4944], ["Ga", 0.0, 0.0, 0.4944], ["Ga", 0.1667, 0.3333, 0.4944], ["Ga", 0.3333, 0.6667, 0.4944], ["Ga", 0.3333, 0.1667, 0.4944], ["Ga", 0.5, 0.5, 0.4944], ["Ga", 0.6667, 0.8333, 0.4944], ["Ga", 0.5, 0.0, 0.4944], ["Ga", 0.6667, 0.3333, 0.4944], ["Ga", 0.8333, 0.6667, 0.4944], ["Ga", 0.8333, 0.1667, 0.4944], ["N", 0.1667, 0.6667, 0.4806], ["N", 0.3333, 1.0, 0.4806], ["N", 0.1667, 0.1667, 0.4806], ["N", 0.3333, 0.5, 0.4806], ["N", 0.5, 0.8333, 0.4806], ["N", 0.5, 0.3333, 0.4806], ["N", 0.6667, 0.6667, 0.4806], ["N", 0.8333, 1.0, 0.4806], ["N", 0.6667, 0.1667, 0.4806], ["N", 0.8333, 0.5, 0.4806], ["N", 0.0, 0.8333, 0.4806], ["N", 1.0, 0.3333, 0.4806], ["Ga", 0.1667, 0.6667, 0.4382], ["Ga", 0.3333, 1.0, 0.4382], ["Ga", 0.1667, 0.1667, 0.4382], ["Ga", 0.3333, 0.5, 0.4382], ["Ga", 0.5, 0.8333, 0.4382], ["Ga", 0.5, 0.3333, 0.4382], ["Ga", 0.6667, 0.6667, 0.4382], ["Ga", 0.8333, 1.0, 0.4382], ["Ga", 0.6667, 0.1667, 0.4382], ["Ga", 0.8333, 0.5, 0.4382], ["Ga", 0.0, 0.8333, 0.4382], ["Ga", 1.0, 0.3333, 0.4382], ["N", 0.0, 0.5, 0.4244], ["N", 0.1667, 0.8333, 0.4244], ["N", 0.0, 0.0, 0.4244], ["N", 0.1667, 0.3333, 0.4244], ["N", 0.3333, 0.6667, 0.4244], ["N", 0.3333, 0.1667, 0.4244], ["N", 0.5, 0.5, 0.4244], ["N", 0.6667, 0.8333, 0.4244], ["N", 0.5, 0.0, 0.4244], ["N", 0.6667, 0.3333, 0.4244], ["N", 0.8333, 0.6667, 0.4244], ["N", 0.8333, 0.1667, 0.4244], ["Ga", 0.0, 0.5, 0.3821], ["Ga", 0.1667, 0.8333, 0.3821], ["Ga", 0.0, 0.0, 0.3821], ["Ga", 0.1667, 0.3333, 0.3821], ["Ga", 0.3333, 0.6667, 0.3821], ["Ga", 0.3333, 0.1667, 0.3821], ["Ga", 0.5, 0.5, 0.3821], ["Ga", 0.6667, 0.8333, 0.3821], ["Ga", 0.5, 0.0, 0.3821], ["Ga", 0.6667, 0.3333, 0.3821], ["Ga", 0.8333, 0.6667, 0.3821], ["Ga", 0.8333, 0.1667, 0.3821], ["N", 0.1667, 0.6667, 0.3682], ["N", 0.3333, 1.0, 0.3682], ["N", 0.1667, 0.1667, 0.3682], ["N", 0.3333, 0.5, 0.3682], ["N", 0.5, 0.8333, 0.3682], ["N", 0.5, 0.3333, 0.3682], ["N", 0.6667, 0.6667, 0.3682], ["N", 0.8333, 1.0, 0.3682], ["N", 0.6667, 0.1667, 0.3682], ["N", 0.8333, 0.5, 0.3682], ["N", 0.0, 0.8333, 0.3682], ["N", 1.0, 0.3333, 0.3682], ["H", 0.3333, 1.0, 0.3462], ["H", 0.1667, 0.1667, 0.3462], ["H", 0.3333, 0.5, 0.3462], ["H", 0.5, 0.8333, 0.3462], ["H", 0.6667, 0.6667, 0.3462], ["H", 0.6667, 0.1667, 0.3462], ["H", 0.8333, 0.5, 0.3462], ["H", 0.0, 0.8333, 0.3462], ["H", 1.0, 0.3333, 0.3462], ["Ga", 0.0004, 0.5, 0.9985], ["Ga", 0.1709, 0.8387, 0.0008], ["Ga", 0.9992, 0.001, 0.0011], ["Ga", 0.1714, 0.3383, 0.9999], ["Ga", 0.3397, 0.6684, 0.9995], ["Ga", 0.3374, 0.1683, 0.0001], ["Ga", 0.5008, 0.4996, 0.0007], ["Ga", 0.6703, 0.8397, 1.0], ["Ga", 0.4992, 0.9999, 0.9991], ["Ga", 0.6684, 0.3367, 0.9985], ["Ga", 0.837, 0.6669, 0.9998], ["Ga", 0.8402, 0.1698, 0.9999], ["N", 0.1696, 0.6678, 0.0118], ["N", 0.3372, 0.0034, 0.0146], ["N", 0.1706, 0.1699, 0.013], ["N", 0.337, 0.5027, 0.0146], ["N", 0.5021, 0.8365, 0.0139], ["N", 0.5034, 0.3345, 0.0142], ["N", 0.6697, 0.6698, 0.0123], ["N", 0.8338, 0.0033, 0.0153], ["N", 0.6691, 0.1687, 0.0115], ["N", 0.835, 0.4996, 0.0135], ["N", 0.0018, 0.8331, 0.0146], ["N", 0.0042, 0.3375, 0.0139], ["Ga", 0.1669, 0.6664, 0.0553], ["Ga", 0.3341, 0.0006, 0.0563], ["Ga", 0.1674, 0.1674, 0.0557], ["Ga", 0.3336, 0.5004, 0.0563], ["Ga", 0.5003, 0.834, 0.0559], ["Ga", 0.5007, 0.3333, 0.0561], ["Ga", 0.6673, 0.6675, 0.0555], ["Ga", 0.8331, 0.0005, 0.0566], ["Ga", 0.6669, 0.167, 0.055], ["Ga", 0.8335, 0.4997, 0.0557], ["Ga", 1.0, 0.8331, 0.0563], ["Ga", 0.0006, 0.3341, 0.0559], ["N", 0.0, 0.5, 0.07], ["N", 0.1667, 0.8333, 0.07], ["N", 0.0, 0.0, 0.07], ["N", 0.1667, 0.3333, 0.07], ["N", 0.3333, 0.6667, 0.07], ["N", 0.3333, 0.1667, 0.07], ["N", 0.5, 0.5, 0.07], ["N", 0.6667, 0.8333, 0.07], ["N", 0.5, 0.0, 0.07], ["N", 0.6667, 0.3333, 0.07], ["N", 0.8333, 0.6667, 0.07], ["N", 0.8333, 0.1667, 0.07], ["Ga", 0.0, 0.5, 0.1123], ["Ga", 0.1667, 0.8333, 0.1123], ["Ga", 0.0, 0.0, 0.1123], ["Ga", 0.1667, 0.3333, 0.1123], ["Ga", 0.3333, 0.6667, 0.1123], ["Ga", 0.3333, 0.1667, 0.1123], ["Ga", 0.5, 0.5, 0.1123], ["Ga", 0.6667, 0.8333, 0.1123], ["Ga", 0.5, 0.0, 0.1123], ["Ga", 0.6667, 0.3333, 0.1123], ["Ga", 0.8333, 0.6667, 0.1123], ["Ga", 0.8333, 0.1667, 0.1123], ["N", 0.1667, 0.6667, 0.1262], ["N", 0.3333, 1.0, 0.1262], ["N", 0.1667, 0.1667, 0.1262], ["N", 0.3333, 0.5, 0.1262], ["N", 0.5, 0.8333, 0.1262], ["N", 0.5, 0.3333, 0.1262], ["N", 0.6667, 0.6667, 0.1262], ["N", 0.8333, 1.0, 0.1262], ["N", 0.6667, 0.1667, 0.1262], ["N", 0.8333, 0.5, 0.1262], ["N", 0.0, 0.8333, 0.1262], ["N", 1.0, 0.3333, 0.1262], ["Ga", 0.1667, 0.6667, 0.1685], ["Ga", 0.3333, 1.0, 0.1685], ["Ga", 0.1667, 0.1667, 0.1685], ["Ga", 0.3333, 0.5, 0.1685], ["Ga", 0.5, 0.8333, 0.1685], ["Ga", 0.5, 0.3333, 0.1685], ["Ga", 0.6667, 0.6667, 0.1685], ["Ga", 0.8333, 1.0, 0.1685], ["Ga", 0.6667, 0.1667, 0.1685], ["Ga", 0.8333, 0.5, 0.1685], ["Ga", 0.0, 0.8333, 0.1685], ["Ga", 1.0, 0.3333, 0.1685], ["N", 0.0, 0.5, 0.1823], ["N", 0.1667, 0.8333, 0.1823], ["N", 0.0, 0.0, 0.1823], ["N", 0.1667, 0.3333, 0.1823], ["N", 0.3333, 0.6667, 0.1823], ["N", 0.3333, 0.1667, 0.1823], ["N", 0.5, 0.5, 0.1823], ["N", 0.6667, 0.8333, 0.1823], ["N", 0.5, 0.0, 0.1823], ["N", 0.6667, 0.3333, 0.1823], ["N", 0.8333, 0.6667, 0.1823], ["N", 0.8333, 0.1667, 0.1823], ["Ga", 0.0, 0.5, 0.2246], ["Ga", 0.1667, 0.8333, 0.2246], ["Ga", 0.0, 0.0, 0.2246], ["Ga", 0.1667, 0.3333, 0.2246], ["Ga", 0.3333, 0.6667, 0.2246], ["Ga", 0.3333, 0.1667, 0.2246], ["Ga", 0.5, 0.5, 0.2246], ["Ga", 0.6667, 0.8333, 0.2246], ["Ga", 0.5, 0.0, 0.2246], ["Ga", 0.6667, 0.3333, 0.2246], ["Ga", 0.8333, 0.6667, 0.2246], ["Ga", 0.8333, 0.1667, 0.2246], ["N", 0.1667, 0.6667, 0.2385], ["N", 0.3333, 1.0, 0.2385], ["N", 0.1667, 0.1667, 0.2385], ["N", 0.3333, 0.5, 0.2385], ["N", 0.5, 0.8333, 0.2385], ["N", 0.5, 0.3333, 0.2385], ["N", 0.6667, 0.6667, 0.2385], ["N", 0.8333, 1.0, 0.2385], ["N", 0.6667, 0.1667, 0.2385], ["N", 0.8333, 0.5, 0.2385], ["N", 0.0, 0.8333, 0.2385], ["N", 1.0, 0.3333, 0.2385], ["H", 0.3333, 1.0, 0.2605], ["H", 0.1667, 0.1667, 0.2605], ["H", 0.3333, 0.5, 0.2605], ["H", 0.5, 0.8333, 0.2605], ["H", 0.6667, 0.6667, 0.2605], ["H", 0.6667, 0.1667, 0.2605], ["H", 0.8333, 0.5, 0.2605], ["H", 0.0, 0.8333, 0.2605], ["H", 1.0, 0.3333, 0.2605], ["O", 0.1764, 0.6689, 0.8639], ["Hf", 0.4959, 0.3399, 0.6786], ["O", 0.957, 0.1407, 0.6967], ["Hf", 0.5402, 0.5262, 0.884], ["O", 0.6446, 0.4187, 0.7597], ["O", 0.6408, 0.7252, 0.765], ["O", 0.1438, 0.3006, 0.8214], ["O", 0.4941, 0.7983, 0.8541], ["O", 0.8963, 0.7567, 0.691], ["O", 0.6327, 0.1512, 0.8685], ["O", 0.3913, 0.5547, 0.733], ["O", 0.9762, 0.1669, 0.9098], ["O", 0.9828, 0.6799, 0.9095], ["O", 0.3137, 0.2979, 0.6999], ["Ti", 0.9863, 0.0316, 0.8824], ["O", 0.3586, 0.4924, 0.8581], ["O", 0.1452, 0.8467, 0.8054], ["Ti", 0.5598, 0.8922, 0.6706], ["N", 0.6409, 0.81, 0.6478], ["Hf", 0.4663, 0.1665, 0.8653], ["O", 0.8792, 0.1792, 0.9604], ["O", 0.024, 0.0216, 0.8076], ["O", 0.1713, 0.965, 0.9128], ["O", 0.8613, 0.6584, 0.9599], ["O", 0.4756, 0.4671, 0.9613], ["Ti", 0.7798, 0.1539, 0.8875], ["Hf", 0.5484, 0.0628, 0.731], ["O", 0.0139, 0.0153, 0.6455], ["N", 0.0128, 0.8645, 0.8578], ["Ti", 0.2867, 0.3712, 0.7361], ["O", 0.1442, 0.0022, 0.6959], ["O", 0.9038, 0.2296, 0.7829], ["Hf", 0.5309, 0.7525, 0.7351], ["O", 0.6722, 0.8774, 0.9605], ["O", 0.6363, 0.3034, 0.8171], ["O", 0.4878, 0.1226, 0.7648], ["Ti", 0.9781, 0.6442, 0.6682], ["O", 0.8603, 0.3413, 0.9094], ["O", 0.8644, 0.7176, 0.8014], ["Hf", 0.5132, 0.8493, 0.9318], ["O", 0.6936, 0.6988, 0.8568], ["O", 0.6921, 0.822, 0.7035], ["O", 0.6327, 0.5162, 0.7014], ["O", 0.114, 0.3507, 0.7431], ["O", 0.3339, 0.1521, 0.6516], ["O", 0.3742, 0.9703, 0.7077], ["Ti", 0.9806, 0.3819, 0.7598], ["Hf", 0.024, 0.6901, 0.7775], ["Hf", 0.9991, 0.841, 0.939], ["O", 0.5921, 0.2565, 0.705], ["O", 0.0077, 0.534, 0.6447], ["Hf", 0.2717, 0.9555, 0.6715], ["O", 0.1304, 0.6152, 0.7523], ["O", 0.8908, 0.6529, 0.7434], ["O", 0.6894, 0.9953, 0.7433], ["O", 0.3796, 0.6712, 0.9603], ["O", 0.1836, 0.374, 0.9605], ["O", 0.3691, 0.1707, 0.96], ["Hf", 0.7024, 0.6843, 0.6717], ["O", 0.3542, 0.3166, 0.7652], ["Ti", 0.7529, 0.4765, 0.729], ["N", 0.9258, 0.9389, 0.7412], ["Ti", 0.3336, 0.0034, 0.935], ["Ti", 0.8439, 0.0124, 0.9398], ["O", 0.3925, 0.3884, 0.9131], ["Ti", 0.8242, 0.0016, 0.7187], ["O", 0.1787, 0.3193, 0.6469], ["O", 0.8861, 0.897, 0.9104], ["N", 0.6868, 0.0081, 0.9118], ["O", 0.5321, 0.4997, 0.6498], ["O", 0.2007, 0.4919, 0.9108], ["O", 0.9414, 0.489, 0.7926], ["Ti", 0.6791, 0.8686, 0.8473], ["Hf", 0.3312, 0.6415, 0.8753], ["N", 0.8495, 0.0421, 0.8617], ["Ti", 0.8572, 0.7067, 0.842], ["Hf", 0.1548, 0.8155, 0.8819], ["Ti", 0.8226, 0.3933, 0.8247], ["O", 0.4378, 0.7686, 0.6947], ["O", 0.8525, 0.5437, 0.8481], ["Hf", 0.4908, 0.2729, 0.7851], ["O", 0.6583, 0.4764, 0.9101], ["N", 0.4792, 0.6626, 0.9086], ["Hf", 0.0259, 0.3468, 0.9331], ["O", 0.3299, 0.1826, 0.8197], ["O", 0.4814, 0.3539, 0.86], ["O", 0.1379, 0.7479, 0.6953], ["O", 0.2939, 0.9848, 0.8568], ["O", 0.8396, 0.3525, 0.7356], ["N", 0.746, 0.9344, 0.8116], ["O", 0.8817, 0.2856, 0.8408], ["Ti", 0.4956, 0.3321, 0.9374], ["O", 0.4183, 0.8438, 0.7479], ["O", 0.4487, 0.1684, 0.9095], ["Ti", 0.3536, 0.5174, 0.9359], ["Hf", 0.8194, 0.8551, 0.7812], ["Ti", 0.2416, 0.7746, 0.7301], ["Hf", 0.1184, 0.1618, 0.6734], ["Ti", 0.1538, 0.986, 0.8261], ["O", 0.6372, 0.3098, 0.6495], ["Ti", 0.0136, 0.8583, 0.7206], ["O", 0.9769, 0.4756, 0.9582], ["O", 0.8581, 0.4856, 0.6902], ["O", 0.8294, 0.6513, 0.6442], ["Ti", 0.2761, 0.3012, 0.8427], ["O", 0.6673, 0.0689, 0.6918], ["O", 0.1667, 0.1574, 0.8662], ["Hf", 0.7628, 0.2773, 0.6768], ["O", 0.1776, 0.876, 0.9616], ["O", 0.4499, 0.9499, 0.6476], ["N", 0.9643, 0.9774, 0.962], ["O", 0.3434, 0.8614, 0.9102], ["Hf", 0.8369, 0.498, 0.9299], ["O", 0.1342, 0.8175, 0.6441], ["O", 0.4651, 0.9751, 0.9591], ["Hf", 0.9362, 0.151, 0.819], ["O", 0.8324, 0.2182, 0.645], ["O", 0.6644, 0.362, 0.9581], ["O", 0.1497, 0.8548, 0.7478]]}, "definitions": "The barrier for holes is the channel's valence edge less the insulator's, and that for electrons is the insulator's conduction edge less the channel's. By our own rule, the glass's valence edge passes over one filled level for every 20 anions, which in oxides usually puts it 0.2 to 0.7 eV under the highest, and with nitrogen can put it further. Its conduction edge passes over up to as many empty levels that are spread over fewer than ten atoms.", "run_times": ["r²SCAN and HSE06 on the channel's crystal (4 atoms): 11 s on 16 vCPUs (Intel Xeon).", "melt, quench and vibrations of the glass with PET-MAD, 6 runs (99 atoms): 1,106 to 1,254 s each on 4 vCPUs (Intel Xeon).", "r²SCAN relaxation of the glass in the DFT code, 6 runs (99 atoms): 275 to 883 s each on 16 vCPUs (AMD EPYC, Intel Xeon).", "levels of the glass in the DFT code, once with HSE06 and twice with dielectric-dependent PBE0, 6 runs (99 atoms): 352 to 771 s each on 16 vCPUs (AMD EPYC).", "melt and quench of the insulator on the channel with PET-MAD, 10 runs (287 atoms): 1,051 to 2,146 s each on 16 vCPUs (AMD EPYC, Intel Xeon).", "r²SCAN relaxation of the stack in the DFT code, 10 runs (377 atoms): 441 to 1,042 s each on 16 vCPUs (AMD EPYC, Intel Xeon)."]}